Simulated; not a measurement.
{"formula": "PtAgAu2", "space_group": "P4/mmm", "property": "Bader charges", "method": {"name": "r²SCAN, with Bader's analysis of the density", "program": "our DFT code", "known_error": "In our tests on over 100 crystals, our DFT code's and VASP's mean charges of an element differed by 0.01 e in the median, and by about 0.3 e at most, in perchlorates, where our DFT code's match a calculation with all the electrons."}, "notes": ["A Bader charge is not an oxidation state: in a salt it's usually smaller, and in an alloy it also counts how the atoms share the space.", "Our own script averages the atoms' charges, and gives any maximum of the density on a bond between two like atoms of a non-metal or metalloid to those atoms.", "Electrons between the atoms, as in an electride, count as an atom's unless the density has a maximum there.", "The values leave out spin–orbit coupling."], "structure": {"cell": {"a": 2.852, "c": 8.255}, "sites": [["Pt", "1a", 0, 0, 0], ["Ag", "1b", 0, 0, 0.5], ["Au", "2h", 0.5, 0.5, 0.2451]], "relaxed_in": "r²SCAN", "starting_structure": "a calculated one from the Alexandria database"}, "values": {"mean_charges_e": {"Pt": -0.09, "Ag": 0.22, "Au": -0.07}, "mean_basin_volumes_Å3": {"Pt": 16.8, "Ag": 15.5, "Au": 17.4}}, "ground_state": {"method": "r²SCAN", "program": "our DFT code", "energy_above_hull_meV_per_atom": 38, "magnetic_order": "none"}, "run_times": {"this_property": ["Our DFT code, r²SCAN single point with Bader charges (4 atoms, 3,240 k-points): 38 s on 4 vCPUs (Intel Xeon)."]}}